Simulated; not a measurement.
{"formula": "ScInIrO6", "space_group": "P-31c", "property": "Bader charges", "method": {"name": "r²SCAN, with Bader's analysis of the density", "program": "our DFT code", "known_error": "In our tests on over 100 crystals, our DFT code's and VASP's mean charges of an element differed by 0.01 e in the median, and by about 0.3 e at most, in perchlorates, where our DFT code's match a calculation with all the electrons."}, "notes": ["A Bader charge is not an oxidation state: in a salt it's usually smaller, and in an alloy it also counts how the atoms share the space.", "Our own script averages the atoms' charges, and gives any maximum of the density on a bond between two like atoms of a non-metal or metalloid to those atoms.", "The values leave out spin–orbit coupling.", "The remaining notes are on the crystal's structure and ground state.", "The magnetic orders were compared without spin–orbit coupling, which is strong on Ir, and can change which is lowest.", "r²SCAN can choose the wrong magnetic order, or give one to a crystal that really has none."], "caution": "The crystal's structure or ground state is in some doubt; see the notes after the results.", "values": {"mean_charges_e": {"Sc": 2.11, "In": 2.05, "Ir": 2.27, "O": -1.07}, "mean_basin_volumes_Å3": {"Sc": 8.2, "In": 11.9, "Ir": 10.6, "O": 12.7}}, "structure": {"cell": {"a": 5.212, "c": 9.074}, "sites": [["Sc", "2c", "1/3", "2/3", 0.25], ["In", "2b", 0, 0, 0], ["Ir", "2d", "2/3", "1/3", 0.25], ["O", "12i", 0.0226, 0.3613, 0.6321]], "relaxed_in": "r²SCAN", "starting_structure": "a calculated one from the Alexandria database"}, "ground_state": {"method": "r²SCAN", "program": "our DFT code", "energy_above_hull_meV_per_atom": 67, "magnetic_order": "antiferromagnetic", "kind_of_order_is_decided_in_this_method": false}, "notes_on_the_results": {"notes": ["The remaining notes are on the crystal's structure and ground state.", "The magnetic order is undecided, since the states that were compared may fill their orbitals differently.", "Without a U, the gap in r²SCAN of a compound with moments on an open d shell can be several times too narrow."]}, "run_times": {"this_property": ["Our DFT code, r²SCAN single point with Bader charges (36 atoms, 90 k-points, spin-polarised): 50 s on 16 vCPUs (AMD EPYC)."]}}